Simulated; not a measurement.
{"series": "A metal's adatom takes a ligand from the terrace and desorbs (the metal and its face: Ru on RuAl(110); the element that it takes: F; the atoms of that element that it already has: 1; its other ligands, which are O atoms: 0)", "what_changes": "the atoms of that element on the cell's terrace", "about": "These values are gathered from the members' own records, and the series may have further members that aren't given here. A pair of members is compared in the methods that have both. The methods disagree on it if two put it in opposite orders, each by more than any stated margin, and it's otherwise too close to tell if one is within that margin. Signs are counted likewise. A percentage is null where the mean size is within the margin. Agreement between methods doesn't show that they're right.", "quantities": [{"quantity": "the barrier to the ligand's uptake, from the lowest earlier minimum, in eV"}, {"quantity": "the reaction energy of the ligand's uptake, to the lowest adsorbed product found, in eV"}, {"quantity": "the desorption energy of the lowest adsorbed product found, in eV"}, {"quantity": "the reaction energy, to the product in the gas, in eV", "methods_and_checks": ["Plane-wave PAW DFT on slabs in the DFT code, with no zero-point terms. A learned potential proposed the structures, r²SCAN+rVV10 converged them, and any other method is a single point on those. This sort of step hasn't been checked against measurements. In a related check of 14 measured bonds of H, O, Cl and I atoms to metals, r²SCAN+rVV10 overbound by a mean 12% (28% in the four with a halogen), where RPBE erred by 5%. RPBE has no dispersion term, so can put a state that dispersion binds, as it does a large adsorbed molecule, far too high. The methods' agreement is therefore also counted without it."], "agreement": {"margin": 0.03, "all methods but RPBE": {"on_each_pair's_order": {"agree": 0, "disagree": 0, "too_close_to_tell": 1}}, "all methods": {"on_each_pair's_order": {"agree": 0, "disagree": 0, "too_close_to_tell": 1}}, "rev-vdW-DF2 against r²SCAN+rVV10": {"on_each_pair's_order": {"agree": 0, "disagree": 0, "too_close_to_tell": 1}, "mean_difference": 0.35, "mean_absolute_difference_as_percent_of_the_mean_size": 7.7}, "RPBE against r²SCAN+rVV10": {"on_each_pair's_order": {"agree": 0, "disagree": 0, "too_close_to_tell": 1}, "mean_difference": -0.945, "mean_absolute_difference_as_percent_of_the_mean_size": 20.9}}}]}